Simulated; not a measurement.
{"formula": "Y2Ni", "space_group": "Pnma", "property": "orbital make-up of the electronic states", "method": {"name": "r²SCAN, with Löwdin's projections of the states", "program": "our DFT code", "known_error": "In our tests on 61 crystals, our DFT code and VASP agreed within 0.05 eV on a centre and 1 point on a share nine times in ten, but another choice of orbitals often changes a share by 10 to 60% of itself, and typically moves a centre by 0.1 eV, or by 0.3 for an early metal's d and 0.7 for a metal's p."}, "notes": ["Our DFT code projects the states on free atoms' orbitals, made orthogonal by Löwdin's method, and our own script averages over energy, so counts and shares are approximate.", "A shell's centre is the mean energy of the middle 80% of its filled states, over all its element's atoms, and its marks are the means around their 10% and 90% points. Its count includes its share of the bonds, so a formally empty shell has one too.", "Energies are from the Fermi level, and states are counted down to −12 eV, or −17 for Y 4d. A shell may have gaps between its marks, so its centre is a mean and needn't be a level. Weight in a distant band can pull a mark far out, and the centre too.", "Densities of states are of both spins, and are converged to about 5%, except beside narrow peaks and in dips. Those at the Fermi level are averaged over about 0.1 eV, so beside a steep edge they take in its tail.", "The rest of the states lies in shells that aren't named, such as most elements' outer s, or in no orbital, as between the atoms. Most metals' empty p shells aren't projected on, so their neighbours' counts and shares take in part of that weight.", "The d shell of Y is wide enough to take in part of the neighbours' states, so its weight in the filled states and at the Fermi level can be too high."], "values": {"filled_shells": {"Y 4d": {"electrons_per_atom": 2.2, "centre_eV": -1.47, "lower_mark_eV": -2.9, "upper_mark_eV": -0.2}, "Ni 3d": {"electrons_per_atom": 8.9, "centre_eV": -1.85, "lower_mark_eV": -2.3, "upper_mark_eV": -1.4}}, "states_at_the_fermi_level_per_eV_per_atom": 1.07, "mean_states_per_eV_per_atom_in_ranges_from_the_fermi_level": {"−1.5 to 0 eV": 0.83, "−0.3 to 0 eV": 0.95, "0 to 0.3 eV": 0.95, "0 to 1.5 eV": 0.84}, "shares_at_the_fermi_level_percent": {"Y 4d": 68, "Ni 3d": 12, "the rest": 20}, "states_at_the_fermi_level_per_eV_per_atom_of_its_element": {"Y 4d": 1.09, "Ni 3d": 0.39}}, "structure": {"cell": {"a": 6.904, "b": 4.843, "c": 8.475}, "sites": [["Y", "4c", 0.015, 0.25, 0.1638], ["Y", "4c", 0.1381, 0.25, 0.5887], ["Ni", "4c", 0.241, 0.25, 0.9132]], "relaxed_in": "r²SCAN", "starting_structure": "a calculated one from the Alexandria database"}, "ground_state": {"method": "r²SCAN", "program": "our DFT code", "energy_above_hull_meV_per_atom": 26, "magnetic_order": "none"}, "notes_on_the_results": {"notes": ["Within 1.5 eV of the Fermi level the density of states, per eV and atom and averaged over about 0.1 eV, is highest (1.69) at +1.40 eV. Within 1.5 eV of the Fermi level it is lowest (0.33) at +0.90 eV.", "The remaining notes are on the crystal's structure and ground state.", "Another structure of this formula, one from Alexandria in space group C2/m, lies 20 meV per atom below the crystal."]}, "run_times": {"this_property": ["Our DFT code, r²SCAN single point with density of states (12 atoms, 200 k-points, 1,120-point k-mesh for the density of states): 61 s on 16 vCPUs (Intel Xeon)."]}}